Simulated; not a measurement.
{"formula": "NbF5", "space_group": "Pmc2_1", "property": "electric field gradients and quadrupole couplings", "method": {"name": "r²SCAN+rVV10", "program": "dft", "known_error": "In our tests on 74 crystals, 83 quadrupole couplings of various elements lay typically 10% from the measured ones, and within 25% four times in five, though small ones can be far off."}, "notes": ["The gradients are for atoms at rest. Vzz is the tensor's principal value of largest size. A coupling is the size of eQVzz/h, for the isotope's tabulated quadrupole moment Q (Stone, IAEA, INDC(NDS)-0833, 2021). A site's number counts its element's sites in the structure's order.", "The remaining notes are on the crystal's structure and ground state.", "The gap of a halide in r²SCAN+rVV10 is typically 25 to 35% too narrow, by our tests."], "values": {"sites": {"Nb1": {"Vzz_1e21_V_per_m2": -9.87, "asymmetry": 0.46, "Vzz_axis": "towards a neighbouring F", "isotope": "93Nb", "quadrupole_coupling_size_MHz": 76.4, "highest_NQR_line_MHz": 12.5}, "Nb2": {"Vzz_1e21_V_per_m2": -8.9, "asymmetry": 0.22, "Vzz_axis": "at 88° to its shortest bond (to F)", "isotope": "93Nb", "quadrupole_coupling_size_MHz": 68.9, "highest_NQR_line_MHz": 11.4}, "F1": {"Vzz_1e21_V_per_m2": 5.26, "asymmetry": 0.18}, "F2": {"Vzz_1e21_V_per_m2": 5.39, "asymmetry": 0.43}, "F3": {"Vzz_1e21_V_per_m2": 5.82, "asymmetry": 0.35}, "F4": {"Vzz_1e21_V_per_m2": 5.79, "asymmetry": 0.41}, "F5": {"Vzz_1e21_V_per_m2": 3.11, "asymmetry": 0.35}, "F6": {"Vzz_1e21_V_per_m2": 8.96, "asymmetry": 0.23}, "F7": {"Vzz_1e21_V_per_m2": 3.13, "asymmetry": 0.07}}}, "structure": {"cell": {"a": 5.75, "b": 7.323, "c": 9.276}, "sites": [["Nb", "2a", 0, 0.0622, 0], ["Nb", "2b", 0.5, 0.4002, 0.1064], ["F", "2a", 0, 0.0842, 0.6638], ["F", "2a", 0, 0.2871, 0.9076], ["F", "2b", 0.5, 0.3048, 0.9202], ["F", "2b", 0.5, 0.368, 0.3044], ["F", "4c", 0.242, 0.0512, 0.4086], ["F", "4c", 0.2449, 0.2002, 0.1252], ["F", "4c", 0.2646, 0.4322, 0.591]], "relaxed_in": "r²SCAN+rVV10", "starting_structure": "a guess, made by putting other elements into another crystal's structure, and relaxing or resizing it with learned potentials"}, "ground_state": {"method": "r²SCAN+rVV10", "program": "dft", "energy_above_hull_meV_per_atom": 28, "magnetic_order": "none"}, "notes_on_the_results": {"notes": ["By Löwdin's projections, Nb1's d orbitals hold 2.65 electrons, and dxy + dx²−y² − (dxz + dyz)/2 − dz² is −0.06, with z along the axis of Vzz; Nb2's d orbitals hold 2.65 electrons, and dxy + dx²−y² − (dxz + dyz)/2 − dz² is −0.06, with z along the axis of Vzz. These counts move charge from anions to cations, so they compare only between sites with like neighbours, and to about 0.03 electron. A positive imbalance makes Vzz more positive, but uneven p orbitals, which aren't counted, often outweigh it.", "The remaining notes are on the crystal's structure and ground state.", "The crystal's relaxation began in space group P2_1 with 24 atoms in the primitive cell, and ended within 0.03 Å of the higher symmetry of space group Pmc2_1.", "The crystal lies 28 meV per atom above another structure of this formula, one from the Materials Project in space group C2/m."]}, "run_times": {"this_property": ["r²SCAN+rVV10 single point with electric field gradients (24 atoms, 96 k-points): 17 s on 16 vCPUs (AMD EPYC).", "r²SCAN+rVV10 single point (24 atoms, 96 k-points): 35 s on 16 vCPUs (AMD EPYC).", "Together these used 14 vCPU-minutes."]}}